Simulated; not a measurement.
{"formula": "Ba2ZnWO6", "space_group": "Fm-3m", "property": "a calculation that gave no result", "of": "the paramagnet's gap, local moments and mass enhancement, from its d electrons' repulsion", "method": {"name": "DFT+DMFT, starting from the crystal as relaxed in r²SCAN", "program": "Quantum ESPRESSO 7.5", "settings": {"double_counting": "following", "kelvin": 600, "anion_u": true}, "in_general": "Dynamical mean-field theory solves open d shells' density–density repulsion by quantum Monte Carlo, without magnetic order, spin–orbit coupling or correlations between atoms. It starts from DFT, with a fixed U lowering anions' p levels. U is from linear response (±0.5 eV), and J 70% of the atom's. Gaps are mostly within 1 eV of measurement (Fe₂O₃'s is nearly doubled), γ within about threefold. Some Mott insulators stay metallic. Its bands are r²SCAN's, or PBEsol's if that loop fails, lets a d count run away or loses a high spin. In our tests its gaps on r²SCAN's and PBEsol's bands differed by up to about 0.8 eV, either way. On r²SCAN's its γ was lower in 9 of 10 metals, typically by 15%, and so further below measurement in 8. On r²SCAN's bands over a third of the high-spin oxides of Mn, Fe and Co didn't settle, and so got no values. On PBEsol's, the fluoride MnF₂'s gap is 2 to 4 eV too narrow. Quantum ESPRESSO gives the bands and U. TRIQS gives the orbitals and lattice sums, and w2dynamics the Monte Carlo, which TRIQS repeats. Our own scripts run the loop, fit the self-energy, and derive gaps, masses and γ."}, "notes": ["Its times may leave out other runs that it had begun."], "structure": {"cell": {"a": 8.126}, "sites": [["Ba", "8c", 0.25, 0.25, 0.25], ["Zn", "4a", 0, 0, 0], ["W", "4b", 0.5, 0.5, 0.5], ["O", "24e", 0.2627, 0, 0]], "relaxed_in": "r²SCAN", "starting_structure": "a calculated one from the Materials Project"}, "notes_on_the_results": {"notes": ["In PBEsol without spin, the d shell of W has under 0.25 states in the nearest 1.5 eV of the filled bands or of the empty ones. That is this method's cut-off, so it finds no open shell to correlate."]}, "run_times": {"this_calculation": ["Quantum ESPRESSO, PBEsol ground state with its orbital projections (10 atoms): 9 s on 16 vCPUs (Intel Xeon)."]}}